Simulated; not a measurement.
{"formula": "FeSeS", "space_group": "P2_1/c", "property": "electric field gradients and quadrupole couplings", "method": {"name": "r²SCAN", "program": "dft", "known_error": "In our tests on 74 crystals, 83 quadrupole couplings of various elements lay typically 10% from the measured ones, and within 25% four times in five, though small ones can be far off."}, "notes": ["The gradients are for atoms at rest. Vzz is the tensor's principal value of largest size. A coupling is the size of eQVzz/h, for the isotope's tabulated quadrupole moment Q (Stone, IAEA, INDC(NDS)-0833, 2021)."], "caution": "Some of these results are doubtful; see the notes after them.", "values": {"sites": {"Fe": {"Vzz_1e21_V_per_m2": -2.64, "asymmetry": 0.84}, "Se": {"Vzz_1e21_V_per_m2": 33.0, "asymmetry": 0.27}, "S": {"Vzz_1e21_V_per_m2": 14.0, "asymmetry": 0.24, "Vzz_axis": "towards a neighbouring Se", "isotope": "33S", "quadrupole_coupling_size_MHz": 23.4, "highest_NQR_line_MHz": 11.8}}}, "structure": {"cell": {"a": 5.785, "b": 5.581, "c": 5.777, "beta": 105.93}, "sites": [["Fe", "4e", 0.2378, 0.0094, 0.2445], ["Se", "4e", 0.3505, 0.627, 0.148], ["S", "4e", 0.1416, 0.1267, 0.856]], "relaxed_in": "r²SCAN", "starting_structure": "a calculated one from the Alexandria database"}, "ground_state": {"method": "r²SCAN", "program": "dft", "energy_above_hull_meV_per_atom": 27, "magnetic_order": "none"}, "notes_on_the_results": {"notes": ["By Löwdin's projections, S's p orbital along the axis of Vzz holds 1.25 electrons, and the two across it 1.57 each on average. These counts move charge from anions to cations, so they compare only between sites with like neighbours, and to about 0.03 electron. In our tests such counts followed large changes of a gradient, but not always those of about 10%.", "Where the asymmetry is near 1, Vzz's sign and axis say little.", "The remaining notes are on the crystal's structure and ground state.", "At its size, the gap in r²SCAN is typically 20 to 40% too narrow, by our tests, and can be under half the real one."]}, "run_times": {"this_property": ["r²SCAN single point with electric field gradients (12 atoms, 240 k-points): 24 s on 4 vCPUs (AMD EPYC).", "r²SCAN single point (12 atoms, 240 k-points): 37 s on 4 vCPUs (AMD EPYC).", "Together these used 4.1 vCPU-minutes."]}}